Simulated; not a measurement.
{"formula": "Ba2CaCu2HgO6", "space_group": "P4/mmm", "property": "relaxed structure and formation energy", "method": {"name": "r²SCAN+U (U = 3 eV on Cu)", "program": "dft", "known_error": "On oxides, oxysalts and halides of mono- and divalent Cu in our tests, each left out of the fit of its elements' energies, it missed measured formation enthalpies by 0.02 eV per atom on average. Its competing phases and elements may have used one too. Put on one zero, their energies agreed within 0.13 meV per atom in nine of ten, but about one magnetic run in fifty ended in another state."}, "notes": ["A learned potential took the relaxation's first steps, and DFT finished it. No distortion of lower symmetry was looked for, except any that an order of spins or orbitals brings, so the crystal may be unstable against one.", "The values with spin–orbit coupling rest on a further run, with no atom moved and the spins started along c. All the others leave it out.", "The hull is built from a list of measured and predicted phases of these elements, in the same method. Most of those were relaxed by a learned potential and then loosely by DFT, which in a few left the potential's cell as it was.", "The energies of the metals with a U, and of O₂, F₂ and Cl₂, each have a shift that is fitted to measured formation enthalpies.", "A label such as O1 counts that element's sites, in the structure's order.", "Our list of phases has no other structure of this formula, so none was compared.", "Its gap is called direct or indirect in the zone of the magnetic cell, which is twice as large as the crystal's primitive cell and folds its bands.", "In our tests on ten oxides and oxychlorides of divalent Cu, the gap in r²SCAN with a U missed measured ones by 0.4 eV on average, and was from 1.0 too narrow to 0.4 too wide.", "r²SCAN+U can choose the wrong magnetic order, or give one to a crystal that really has none."], "caution": "Some of these results are doubtful; see the notes after them.", "structure": {"cell": {"a": 3.874, "c": 12.791}, "sites": [["Ba", "2g", 0, 0, 0.2704], ["Ca", "1a", 0, 0, 0], ["Cu", "2h", 0.5, 0.5, 0.1178], ["Hg", "1d", 0.5, 0.5, 0.5], ["O", "2h", 0.5, 0.5, 0.3457], ["O", "4i", 0, 0.5, 0.1215]], "relaxed_in": "r²SCAN+U (U = 3 eV on Cu)", "before_relaxation": {"source": "a calculated one from the Materials Project", "space_group": "P4/mmm", "cell": {"a": 3.905, "c": 13.059}, "sites": [["Ba", "2g", 0, 0, 0.2701], ["Ca", "1a", 0, 0, 0], ["Cu", "2h", 0.5, 0.5, 0.1149], ["Hg", "1d", 0.5, 0.5, 0.5], ["O", "2h", 0.5, 0.5, 0.3459], ["O", "4i", 0, 0.5, 0.1211]]}}, "values": {"formation_energy_eV_per_atom": -1.947, "energy_above_hull_meV_per_atom": 2, "band_gap_eV": 0.9, "gap_is_direct": false, "least_direct_gap_eV": 1.66, "density_g_per_cm3": 6.39, "volume_Å3_per_atom": 16.0, "magnetic_order": "antiferromagnetic", "kind_of_order_is_decided_in_this_method": true, "net_moment_μB_per_formula_unit": 0.0, "formation_energy_with_spin_orbit_eV_per_atom": -1.952, "band_gap_with_spin_orbit_eV": 0.88, "dimensions_of_bonding": 3, "is_polar": false, "nearest_neighbours_Å": {"Cu–O": 1.94, "Hg–O": 1.97, "Ca–O": 2.48, "Ba–O": 2.72}, "neighbours": {"Ba": "8 O (4 at 2.72 and 4 at 2.90 Å)", "Ca": "8 O at 2.48 Å [CaO₈ cube]", "Cu": "4 O at 1.94 Å [CuO₄ square]", "Hg": "2 O at 1.97 Å (180° apart)", "O1": "1 Hg at 1.97 Å and 4 Ba at 2.90 Å", "O2": "2 Cu at 1.94 Å (177° apart), 2 Ca at 2.48 Å and 2 Ba at 2.72 Å"}, "shortest_distances_of_other_pairs_Å": {"Cu–Cu": 3.01, "Ca–Cu": 3.13, "Ba–Cu": 3.36, "Ba–Ca": 3.46, "Ba–Ba": 3.87, "Ca–Ca": 3.87, "Hg–Hg": 3.87}, "lowest_mixture_of_other_formulas": [{"formula": "Ba2CuHgO4", "space_group": "P4/mmm", "share_of_atoms": 0.667, "formation_energy_eV_per_atom": -1.891, "structure_is_from": "the Materials Project"}, {"formula": "Ca2CuO3", "space_group": "Immm", "share_of_atoms": 0.2, "formation_energy_eV_per_atom": -2.476, "structure_is_from": "the Materials Project"}, {"formula": "CaCu3O4", "space_group": "Pm-3n", "share_of_atoms": 0.133, "formation_energy_eV_per_atom": -1.446, "structure_is_from": "the Materials Project"}], "energy_above_that_mixture_meV_per_atom": 2}, "notes_on_the_results": {"notes": ["The formation energy is relative to bcc Ba, fcc Ca, Cu's fitted energy, solid Hg and O₂'s fitted energy.", "The relaxed crystal is itself among the listed phases, one from the Materials Project, and the Materials Project or the COD lists a sample in its space group.", "Occupations of the d shells' natural orbitals, out of 1 for each spin, with U = 3 eV on Cu: Cu, majority 1.00 × 3, 0.97 × 2 and minority 1.00 × 3, 0.97, 0.46.", "The electrons with a U may settle in several states, and this is the lowest that a search found in this cell."]}, "run_times": {"relaxation_and_ground_state": ["r²SCAN+U single point, 12 runs: from 11 s (12 atoms, 144 k-points, light settings) to 32 s (12 atoms, 144 k-points, spin-polarised, light settings) on 4 vCPUs (AMD EPYC), summing to 3.4 min.", "r²SCAN+U single point, 15 runs (spin-polarised): from 12 s (24 atoms, 72 k-points, light settings) to 23 s (12 atoms, 486 k-points) on 16 vCPUs (AMD EPYC), summing to 4.0 min.", "r²SCAN+U search for the lowest filling of the orbitals, 4 runs (spin-polarised, light settings): from 8 s to 54 s (both of those: 12 atoms, 16 k-points) on 4 vCPUs (AMD EPYC), summing to 1.9 min.", "r²SCAN+U relaxation, 6 runs (spin-polarised): from 18 s (12 atoms, 196 k-points, 5 steps) to 32 s (12 atoms, 486 k-points, 4 steps) on 16 vCPUs (AMD EPYC), summing to 2.4 min.", "r²SCAN+U single point with band energies, 3 runs (24 atoms, spin-polarised): from 15 s (16 k-points, bands at 10 k-points) to 28 s (100 k-points, bands at 26 k-points) on 16 vCPUs (AMD EPYC), summing to 59 s.", "r²SCAN+U+SOC single point with band energies (24 atoms, 16 k-points, bands at 10 k-points): 1.9 min on 16 vCPUs (AMD EPYC).", "Together these used 2.8 vCPU-hours."]}}